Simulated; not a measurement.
{"formula": "Ba2BN2F", "space_group": "Pnma", "property": "point defect", "of": {"defect": "N on B's site"}, "method": {"name": "r²SCAN supercell at one k-point, searched from several starting structures in PBEsol, relaxed in VASP, given its energies by single points in our DFT code, corrected for its size, and set against HSE06's band edges", "program": "VASP 6.6.1 for the supercells' structures, with our DFT code for their energies, our DFT code for the band edges and the permittivity, and pydefect 0.10.1 for the correction", "known_error": "This sort of defect wasn't checked systematically, but donors' levels deeper than 0.1 eV were 0.4 eV from measured ones on average, and anion vacancies' 0.6 eV; formation energies were 0.5 eV off for Schottky and Frenkel pairs, nearly all in halides, and a like calculation of neutral oxygen vacancies was 0.8 eV off. All those tests but the oxygen vacancies' had VASP's energies for the supercells, and not our DFT code's. The cells weren't relaxed again in our DFT code, which would usually change the energies only slightly. A capture's relaxation and emission peak are more sensitive to that."}, "notes": ["Charges from +2 to −2 were calculated, in a supercell of 72 atoms whose images lie 10.5 Å apart. There, at one mean-value k-point, away from Γ, VASP relaxed 19 defect structures with PBEsol, and then, with r²SCAN, the best at each charge that the defect held. A relaxation stops, often at its first step in the second functional, once it is predicted to gain under 4 meV more in the first or 8 meV in the second, and that gain is counted. One that runs out of steps may have up to 50 meV left. The size correction (after Kumagai and Oba) uses a static permittivity of 12.8 to 13.0 by axis.", "The remaining notes are on the crystal's structure and ground state.", "The gap in r²SCAN is typically 20 to 30% too narrow, by our tests."], "caution": "Some of these results are doubtful; see the notes after them.", "structure": {"cell": {"a": 10.607, "b": 4.192, "c": 10.536}, "sites": [["Ba", "4c", 0.0287, 0.25, 0.1654], ["Ba", "4c", 0.1777, 0.25, 0.5144], ["B", "4c", 0.2226, 0.25, 0.8299], ["N", "4c", 0.1422, 0.25, 0.9293], ["N", "4c", 0.3111, 0.25, 0.7397], ["F", "4c", 0.4495, 0.25, 0.0949]], "relaxed_in": "r²SCAN", "starting_structure": "a guess, made by putting other elements into another crystal's structure, and relaxing or resizing it with learned potentials"}, "values": {"host_band_gap_eV": 3.69, "stable_charges": [2, 0, -1, -2], "further_charges_may_be_stable": true, "transition_levels": [{"charges": "+2/0", "above_valence_band_eV": 1.56, "below_conduction_band_eV": 2.13}, {"charges": "0/-1", "above_valence_band_eV": 3.1, "below_conduction_band_eV": 0.59}, {"charges": "-1/-2", "above_valence_band_eV": 3.37, "below_conduction_band_eV": 0.32}], "formation_energy_with_fermi_level_at_valence_band_top_eV": {"+2": -1.77, "+1": -0.15, "0": 1.34, "-1": 4.44, "-2": 7.82}, "formation_energy_with_fermi_level_in_mid_gap_eV": 1.34, "growth_for_these_energies": {"favours_the_defect": "most", "chemical_potentials_from_elements_at_0_K_eV": {"N": -1.03, "B": -2.91}, "in_equilibrium_with": ["N₂ gas at 1000 K and 1 bar", "solid BaF₂ from the Materials Project", "solid Ba₁₂N₇ from our own calculations"]}, "opposite_growth": {"chemical_potentials_from_elements_at_0_K_eV": {"N": -2.48, "B": -0.59}, "in_equilibrium_with": ["elemental Ba", "solid BaF₂ from the Materials Project", "solid BaB₆ from the Materials Project"], "adds_to_formation_energy_eV": 3.77}, "unpaired_electrons": {"+2": 0, "0": 0, "-1": 1, "-2": 0}, "capture_of_a_carrier": {"charge_before": 2, "captures": "electron", "zero_phonon_line_eV": 2.06, "relaxation_energy_eV": null, "mean_phonon_energy_meV": null, "huang_rhys_factor": null, "classical_barrier_to_nonradiative_capture_eV": null, "emission_peak_if_radiative_eV": null, "emission_width_at_300_K_eV": null}}, "ground_state": {"method": "r²SCAN", "program": "our DFT code", "energy_above_hull_meV_per_atom": 0, "magnetic_order": "none"}, "notes_on_the_results": {"notes": ["Aligned by the mean electrostatic potential, HSE06's valence-band top lies 0.48 eV below r²SCAN's, and its conduction-band bottom 0.32 eV above r²SCAN's, whose gap is 2.89 eV with the supercell's settings. Unless it is said below, a deep level stays put while those edges move, so its depth changes by that edge's shift.", "The formation energies and levels are from single points in our DFT code with r²SCAN, at the same k-point, on the structures that VASP relaxed: the perfect cell's and the defect's at charges of +2, +1, 0, −1 and −2. The elements' energies are our DFT code's too, as the chemical potentials are. The structures, the spins, the orbitals that decide which states count and the relaxation that follows a capture are VASP's. So are r²SCAN's own gap and band edges above.", "The level (+2/0) takes more than one electron at once, but there the charge +1 lies 0.07 eV higher, so near that a negative U isn't shown.", "At a charge of +2, it has 2 N at 1.18 Å, where B had 2 N at 1.34 Å. At a charge of 0, it has 2 N at 1.32 Å, where B had 2 N at 1.34 Å, and lies 0.4 Å off the site. At a charge of −1, with one unpaired electron and 62% of the atoms' spin on two N, it has 2 N at 1.38 Å, where B had 2 N at 1.34 Å, and lies 0.5 Å off the site. At a charge of −2, it has 2 N at 1.43 Å, where B had 2 N at 1.34 Å, and lies 0.5 Å off the site.", "At a charge of +2 the defect can capture an electron from the conduction-band bottom, which frees 2.06 eV. The energy that the atoms then give to phonons is uncertain, since before they move the captured carrier may lie partly in a band, so it isn't given, and nor is what follows from it. Any error in HSE06's gap passes into these energies. This capture is at the level (+2/+1), 1.63 eV above the valence-band top and 2.06 eV below the conduction-band bottom. That isn't among the levels above, since the state at a charge of +1 misses being stable by 0.07 eV where it comes nearest. In that state, with one unpaired electron and 92% of the atoms' spin on three N, it has 2 N at 1.26 Å, where B had 2 N at 1.34 Å.", "F₂ and N₂ are taken as no richer than at 1000 K and 1 bar, and all else is at 0 K. With the Fermi level less than 0.89 eV above the valence-band top its energy is below zero, so it would form until it had pushed the Fermi level back.", "The level (−1/−2) lies inside r²SCAN's own conduction band, and would leave the gap if it moved with that edge to HSE06's. Only the nearest neighbours are listed, so longer bonds may be left out. HSE06 often makes so wide a gap too narrow, by a few tenths of an eV or, in the widest, by over 2 eV, so levels may lie further from one edge or both than is given, and one just inside the true gap may be missed. The edges' error also passes into the formation energies of charged states, and of those with a shallow or localised carrier."]}, "run_times": {"this_property": ["Our DFT code, r²SCAN single point (24 atoms, 24 k-points): 17 s on 4 vCPUs (AMD EPYC).", "Our DFT code, HSE06 single point with band energies (24 atoms, 32 k-points, bands at 1 k-point): 1.7 min on 32 vCPUs (AMD EPYC).", "Our DFT code, r²SCAN single point with band energies (24 atoms, 63 k-points, bands at 4 k-points): 26 s on 4 vCPUs (AMD EPYC).", "Our DFT code, r²SCAN DFPT Γ-point phonons, permittivity and Born charges with their ground state (24 atoms, 32 k-points, further k-points of its own for the field's response): 66 s on 16 vCPUs (AMD EPYC).", "pydefect, finite-size charge corrections, 21 runs: 1 to 4 s each on 4 vCPUs (AMD EPYC), summing to 45 s.", "Our DFT code, r²SCAN single point, 6 runs (72 atoms, 1 k-point): from 31 s to 93 s on 4 vCPUs (Intel Xeon), summing to 5.2 min.", "Its runs, timed or not, include those on the perfect crystal, and any on an element, but not those behind its hull of competing phases."]}}